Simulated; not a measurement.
{"formula": "CsTl2UCl6", "space_group": "R3", "property": "band gap", "method": {"name": "HSE06, without phonons or spin–orbit coupling", "program": "dft", "known_error": "We have no test on such magnets, and in our tests on four magnetic dioxides of actinides HSE06 missed the measured gap by 0.3 eV on average."}, "notes": ["The least direct gap is taken within one spin.", "Spin–orbit coupling, which is left out, may narrow this gap.", "In our tests on 202 insulators with thallium, it took 0.15 eV off the gap in the median, and up to 1.0.", "Coordinates of k are in the reciprocal axes of the conventional cell.", "The remaining notes are on the crystal's structure and ground state.", "The ground state's moments on uranium are the spins alone, without the orbital moments that spin–orbit coupling brings. The real moments on uranium, and their order, may be quite different, or they may vanish.", "r²SCAN+U can choose the wrong magnetic order, or give one to a crystal that really has none."], "caution": "The crystal's structure or ground state is in some doubt; see the notes after the results.", "structure": {"cell": {"a": 8.047, "c": 20.438}, "sites": [["Cs", "3a", 0, 0, 0], ["Tl", "3a", 0, 0, 0.2083], ["Tl", "3a", 0, 0, 0.7233], ["U", "3a", 0, 0, 0.5165], ["Cl", "9b", 0.0544, 0.3552, 0.114], ["Cl", "9b", 0.0844, 0.6944, 0.2719]], "relaxed_in": "r²SCAN+U (U = 1 eV on uranium)", "starting_structure": "a calculated one from the Alexandria database"}, "values": {"band_gap_eV": 2.85, "gap_type": "indirect, but nearly direct", "valence_top_at": "Γ", "conduction_bottom_at": "zone-boundary point k = (0, 0.5, 1)", "least_direct_gap_eV": 2.88, "least_direct_gap_at": "zone-boundary point k = (0, 0.5, 1)", "band_gap_with_spin_orbit_eV": null, "sizes_of_the_largest_moments_within_atomic_spheres_μB": {"U": 2.72}}, "ground_state": {"method": "r²SCAN+U", "program": "dft", "energy_above_hull_meV_per_atom": 43, "band_gap_eV": 2.31, "band_gap_with_spin_orbit_eV": 1.6, "magnetic_order": "ferromagnetic", "kind_of_order_is_decided_in_this_method": false}, "notes_on_the_results": {"notes": ["Both edges belong to the majority spin.", "HSE06 with spin–orbit coupling isn't set up here for magnets. The change that the coupling makes in r²SCAN+U would leave a gap of 2.14 eV, but what it does to this partly filled shell there needn't hold in HSE06.", "The remaining notes are on the crystal's structure and ground state.", "The magnetic order is undecided, since the lowest states are too close to rank with confidence. The spins lie 8.0 Å or more apart and hardly couple, so they would be paramagnetic at all but the lowest temperatures."]}, "run_times": {"this_property": ["HSE06 single point with band energies, 2 runs (10 atoms, 25 k-points, bands at 3 k-points, spin-polarised): 3.1 to 3.4 min each on 16 vCPUs (AMD EPYC).", "PBEsol+U single point, 3 runs (10 atoms, 2×2×2 k-mesh, spin-polarised): 11 to 97 s each on 4 vCPUs (Intel Xeon), summing to 2.2 min.", "PBEsol+U search for the lowest filling of the orbitals (10 atoms, 2×2×2 k-mesh, spin-polarised, light settings): 7.1 min on 4 vCPUs (Intel Xeon).", "Together these used 2.4 vCPU-hours."]}}